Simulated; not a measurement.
{"formula": "Cu2CdSnSe4", "space_group": "I-42m", "property": "point defect", "of": {"defect": "Mg on Cu's site"}, "method": {"name": "HSE06 supercell at one k-point, with the atoms held where r²SCAN left them after a search in PBEsol, and corrected for its size", "program": "VASP 6.6.1, with our DFT code for the band gap and the permittivities, and pydefect 0.10.1 for the correction", "known_error": "Twenty donors' levels were 0.13 eV from measured ones on average, but the eight deeper than 0.1 eV were 0.3 off and the worst 1.2; those tests had no host whose gap r²SCAN closes."}, "notes": ["Charges from +1 to −1 were calculated, in a supercell of 48 atoms whose images lie 10.9 Å apart. There, at one mean-value k-point, away from Γ, VASP relaxed eight defect structures with PBEsol, and then, with r²SCAN, the best at each charge that the defect held. A relaxation stops, often at its first step in the second functional, once it is predicted to gain under 4 meV more in the first or 8 meV in the second, and that gain is counted. One that runs out of steps may have up to 50 meV left. The size correction (after Kumagai and Oba) uses a static permittivity of 17.0 to 19.5 by axis, from our DFT code's perturbation theory with r²SCAN. That functional gives this crystal next to no gap, so the permittivity is a rough one, from a coarse k-mesh that avoids the points of high symmetry.", "A shallow level's depth isn't the hybrid's own, since the model takes its mass and permittivity from the study in r²SCAN.", "The values leave out spin–orbit coupling.", "The remaining notes are on the crystal's structure and ground state.", "r²SCAN puts Cu's and Ag's filled d levels too high, so such a compound's gap is typically 0.6 to 1.1 eV too narrow, and can close."], "caution": "Some of these results are doubtful; see the notes after them.", "values": {"host_band_gap_eV": 0.61, "stable_charges": [1, 0], "further_charges_may_be_stable": true, "transition_levels": [{"charges": "+1/0", "above_valence_band_eV": 0.61, "below_conduction_band_eV": 0.0, "kind": "shallow donor"}]}, "structure": {"cell": {"a": 5.853, "c": 11.467}, "sites": [["Cu", "4d", 0, 0.5, 0.25], ["Cd", "2a", 0, 0, 0], ["Sn", "2b", 0, 0, 0.5], ["Se", "8i", 0.2441, 0.2441, 0.3595]], "relaxed_in": "r²SCAN", "starting_structure": "a measured one from the Crystallography Open Database"}, "ground_state": {"method": "r²SCAN", "program": "our DFT code", "energy_above_hull_meV_per_atom": 7, "magnetic_order": "none"}, "notes_on_the_results": {"notes": ["VASP then ran HSE06 on two of the defect's structures and on the perfect cell, with the atoms held. Those are the states that were stable in r²SCAN or might become so, and the hybrid hasn't tested any other charge. The valence-band top is the perfect cell's highest level, moved by r²SCAN's step from its k-point to the true top, and the gap of 0.6 eV is HSE06's by our DFT code.", "As the Fermi level rises through the gap, the defect's charge goes from +1 to 0. (+1/0) is shallow: no deeper state of its electron was found, and a hydrogen-like model with a calculated band mass of 0.078 free-electron masses binds it by under 0.01 eV. No negative state was found to be stable in the gap.", "Counting from the valence-band top, the study from r²SCAN's energies, in the same gap, has (+1/0) shallow, under 0.01 eV from the conduction-band bottom by a hydrogen-like model.", "At a charge of +1, it has 4 Se at 2.56 Å, where Cu had 4 Se at 2.42 Å.", "In HSE06 some of the charge is in a band at a charge of 0, so that state is left out.", "At a charge of −1 the extra electrons spread widely from each of the search's usual starting structures that settled in PBEsol, whose conduction band lies too low. So four distorted starting structures were relaxed again at a k-point where that band lies 0.21 eV higher. None gave a settled structure with those electrons localised in the gap. A DX centre isn't ruled out.", "These further numbers aren't settled. A state at a charge of 0 isn't counted, since some of the charge is in a band. If it is counted, then by HSE06's own states, at +1 and 0, (+1/0) lies 0.86 eV inside the conduction band. The energy of so spread an electron depends on the cell. At its one k-point, the perfect crystal's lowest empty level lies 1.06 eV above the conduction-band bottom, and the electron gains up to 0.11 eV by exchange with itself.", "With so narrow a gap in r²SCAN the bands are far from parabolic, so the band mass is rough, and so is a shallow level's depth. Only the nearest neighbours are listed, so longer bonds may be left out.", "In r²SCAN the crystal's bands meet or nearly do, so its step to the valence-band top is rough."]}, "run_times": {"this_property": ["Our DFT code, r²SCAN single point (8 atoms, 75 k-points): 9 s on 4 vCPUs (AMD EPYC).", "Our DFT code, HSE06 single point with band energies, 2 runs (8 atoms, 75 k-points): 44 s (bands at 2 k-points) and 60 s (bands at 3 k-points) on 16 vCPUs (AMD EPYC).", "Our DFT code, HSE06 single point (8 atoms, 75 k-points): 31 s on 16 vCPUs (AMD EPYC).", "Our DFT code, r²SCAN single point with band energies (8 atoms, 5×5×5 k-mesh, bands at 4 k-points): 32 s on 4 vCPUs (Intel Xeon).", "Our DFT code, r²SCAN DFPT permittivity and Born charges with their ground state (8 atoms, 75 k-points): 49 min on 4 vCPUs (Intel Xeon).", "Our DFT code, r²SCAN DFPT Γ-point phonons with their ground state (8 atoms, 75 k-points): 12 min on 16 vCPUs (AMD EPYC).", "pydefect, finite-size charge corrections, 9 runs: 2 to 3 s each on 4 vCPUs, summing to 21 s.", "Its runs, timed or not, include those on the perfect crystal, and the semilocal search for the defect's structures."]}}